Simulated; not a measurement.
{"formula": "TiO2", "space_group": "P4_2/mnm", "property": "an insulator's gap by GW with its levels iterated, and r²SCAN's screening held", "method": {"name": "evGW₀, starting from the crystal as relaxed in r²SCAN", "program": "VASP 6.6.1; our DFT code", "as_run": ["evGW₀, by VASP on top of our DFT code's G₀W₀, on the structure that r²SCAN relaxed in our DFT code, without spin–orbit coupling or phonons. The levels in G are iterated, while the orbitals and the screening stay r²SCAN's."], "by_quantity": ["band gap, least direct gap: evGW₀"], "in_general": "The quasiparticle levels are put back into the Green's function until they reproduce themselves, while the orbitals and the screening stay r²SCAN's. That suits s and p semiconductors, and fails where r²SCAN's bands are poor. Spin–orbit coupling and phonons are left out. On nine simple solids it missed measured gaps, with phonons' effect removed, by 0.1 eV on average and 0.4 at worst. Those tests extrapolated the basis, where this calculation takes our DFT code's correction for it, and their errors needn't hold where compact d or f levels form a band edge. Our DFT code calculates the first step and VASP the further cycles. Our own scripts extrapolate the first step in k-points, apply our DFT code's correction for the incomplete basis, add the cycles' change, and interpolate onto denser bands."}, "notes": ["evGW₀, by VASP on top of our DFT code's G₀W₀, on the structure that r²SCAN relaxed in our DFT code, without spin–orbit coupling or phonons. The levels in G are iterated, while the orbitals and the screening stay r²SCAN's."], "caution": "Some of these results are doubtful; see the notes after them.", "values": {"band_gap_by_evGW₀_in_eV": 3.57, "least_direct_gap_by_evGW₀_in_eV": 3.57}, "structure": {"cell": {"a": 4.597, "c": 2.953}, "sites": [["Ti", "2a", 0, 0, 0], ["O", "4f", 0.3046, 0.3046, 0]], "relaxed_in": "r²SCAN", "starting_structure": "a measured one from the Crystallography Open Database"}, "notes_on_the_results": {"notes": ["Band gap by evGW₀: 3.57 eV, direct, at Γ. Other k-points, in another valley or along a flat band, lie so near an edge in energy that whether the gap is direct is too close to tell.", "Between the two edge states r²SCAN gives a gap of 2.22 eV, one step of GW from it gives 3.20 and evGW₀ gives 3.57.", "One step keeps only the share Z of the correction, 0.72 at the top and 0.73 at the bottom.", "Convergence: the first step is our DFT code's, extrapolated in its k-mesh, and with that program's own correction for its incomplete basis, which VASP's cycles lack. What the cycles add to it is VASP's, on 48 k-points with the screening cut off at 100 eV. The numerical error is about ±0.26 eV, its largest part from the first step. That error's share from the basis isn't measured for this crystal, but is taken as 40% of G₀W₀'s correction for it, and at least 0.25 eV, with more for the cycles.", "The compact d levels of Ti converge very slowly with the basis in GW, so where they form a band edge, the gap rests on our DFT code's correction for that basis, and may be off by a few tenths of an eV. But its accuracy isn't established for Ti, where the error may be larger."], "on_the_method": {"caveats": ["The compact d levels of Ti converge very slowly with the basis in GW, so where they form a band edge, the gap rests on our DFT code's correction for that basis, and may be off by a few tenths of an eV. But its accuracy isn't established for Ti, where the error may be larger.", "The numerical error is about ±0.26 eV, its largest part from the first step. That error's share from the basis isn't measured for this crystal, but is taken as 40% of G₀W₀'s correction for it, and at least 0.25 eV, with more for the cycles."], "uncertainty_of_the_calculation": {"band gap": "0.26 eV"}}}, "run_times": {"this_calculation": ["Our DFT code, G₀W₀@r²SCAN quasiparticle energies with their ground state, 2 runs (6 atoms, 166 bands, 100 eV screening cutoff): 50 s (64 k-points) and 2.2 min (126 k-points) on 4 vCPUs (AMD EPYC).", "Our DFT code, G₀W₀@r²SCAN quasiparticle energies without the basis correction, with their ground state (6 atoms, 126 k-points, 166 bands, 100 eV screening cutoff): 1.7 min on 4 vCPUs (Intel Xeon).", "Our DFT code, G₀W₀@r²SCAN quasiparticle energies with the basis correction, with their ground state (6 atoms, 126 k-points, 139 bands, 100 eV screening cutoff): 2.1 min on 4 vCPUs (Intel Xeon).", "Our DFT code, r²SCAN single point with band energies, 2 runs (6 atoms, 144 k-points): 2 s (bands at 8 k-points) and 3 s (bands at 30 k-points) on 4 vCPUs (Intel Xeon)."]}}